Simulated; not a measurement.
{"material": "amorphous Sn₆₂In₂₁Al₁₇ oxide", "family": "amorphous oxide semiconductors", "design": {"base": "Sn", "second": "In", "second_percent": 21, "third": "Al", "third_percent": 17, "fourth": null, "fourth_percent": 0}, "nominal_atomic_percent": {"Al": 6.05, "In": 7.47, "O": 64.41, "Sn": 22.06}, "method": "The learned potential PET-MAD-S 1.6 cooled 6 melts of about 102 atoms (starting temperature 3200 to 4000 K) at 71 to 89 K/ps, with its pressure corrected to DFT's, to 45% of their starting temperature, and then to 300 K in a few ps. r²SCAN+rVV10 then relaxed each glass's atoms and volume at 0 K. Springs kept the hot anions from pairing. So fast a quench leaves more disorder than a real glass has, and the composition may really crystallise or unmix. VASP then calculated the cells in r²SCAN+rVV10 at one k-point, without spin. A cell counts as relaxed if no force is over 0.15 eV/Å. A learned potential proposes how the ions follow a strain or a field, and directions in which it slides are pinned. That can leave one cell's modulus a fifth too high. The moduli are Voigt's averages, an upper bound. Neighbours are counted within 1.32 times the cation's usual distance to its three nearest anions, and their means are over the cations. The mean bond length averages each kind of bond's median. The formation energy is from the elements' crystals and molecules, whose runs had their own cutoff and k-meshes, with no correction. The electrons' responses are plain r²SCAN's. ε∞ is from our DFT code, by perturbation theory on a 3×3×3 mesh, with the cells as VASP had relaxed them. The ions' part of κ is VASP's, with Born charges from a finite field at one k-point. The spectrum is VASP's, of independent electrons on a 3×3×3 mesh, with the empty bands raised by HSE06's shift. Tauc's line is fitted where α is 30,000 to 200,000 per cm, and no gap is given where it ends well below the cells' lowest transitions. The index is at 633 nm, from our DFT code's ε∞, with that spectrum's dispersion.", "check_against_measurements": {"summary": "Against measurements on dense films and bulk glasses of oxides and oxynitrides, this method's mean error, and its root-mean-square error in a change, were: density 1% low and 5% (45 cases); Young's modulus 18% low and 21% (29 cases); index 1% high and 3% (34 cases); dielectric constant κ 3% low and 37% (76 cases); Tauc gap 13% low and 23% (31 cases, and 1 with no value). Over amorphous materials of all sorts, they were 1% high and 2% for 50 bond lengths, and 1% high and 13% for 53 coordination numbers. No formation energy or thermal conductivity was compared. Those cases had ε∞ from VASP's finite field at one k-point, so the index and κ with our DFT code's ε∞ haven't been compared with measurements.", "properties": {"density": {"bar": "met", "least_change_taken_as_resolved": "12%"}, "Young's modulus": {"bar": "missed, with an error in a change of 21% (23% among films), against a bar of 11% and 64% for predicting no change", "least_change_taken_as_resolved": "26%"}, "refractive index": {"bar": "missed, with an error in a change of 4.1% among films, against a bar of 3.5% and 19% for predicting no change", "least_change_taken_as_resolved": "7%"}, "dielectric constant κ": {"bar": "missed, with an error in a change of 37% (45% among films), against a bar of 15% and 90% for predicting no change", "least_change_taken_as_resolved": "57%"}, "mean bond length": {"bar": "missed, with an error in a change of 2.7% among films, against a bar of 2% and 22% for predicting no change", "least_change_taken_as_resolved": "4%"}, "mean coordination number": {"bar": "missed, with an error in a change of 13% (15% among films), against a bar of 10% and 69% for predicting no change", "least_change_taken_as_resolved": "17%"}}}, "density_g_per_cm3": {"mean": 6.271, "standard_error": 0.043, "cells": 6}, "youngs_modulus_gpa": {"mean": 131.942, "standard_error": 3.254, "cells": 6}, "refractive_index": {"mean": 2.098, "standard_error": 0.012, "cells": 4}, "static_dielectric_constant": {"mean": 15.692, "standard_error": 0.851, "cells": 4}, "mean_coordination": {"mean": 5.694, "standard_error": 0.044, "cells": 6}, "mean_bond_length_angstrom": {"mean": 2.056, "standard_error": 0.004, "cells": 6}, "formation_energy_ev_per_atom": {"mean": -1.979, "standard_error": 0.007, "cells": 6}, "reuss_lower_bound_on_youngs_modulus_gpa": 125.776, "neighbours": {"Al": {"O": {"number": 4.868, "median_distance_angstrom": 1.823}}, "In": {"O": {"number": 5.739, "median_distance_angstrom": 2.169}}, "O": {"Al": {"number": 0.467, "median_distance_angstrom": 1.823}, "In": {"number": 0.667, "median_distance_angstrom": 2.169}, "Sn": {"number": 2.015, "median_distance_angstrom": 2.072}}, "Sn": {"O": {"number": 5.911, "median_distance_angstrom": 2.072}}}, "notes_on_the_results": {"remarks": ["HSE06's highest filled and lowest empty levels at Γ, which may be a defect's, lie 2.18, 2.56, 2.25, 2.23 eV apart in the cells. It puts the six levels on each side of the gap 1.12 eV further apart, on average, than r²SCAN does.", "No Tauc gap is given, since the fitted line ends below the cells' lowest transitions.", "The cells' own indices are 2.106, 2.073, 2.087, 2.126, and those cells' mean density is 6.316 g/cm³."]}, "run_times": ["r²SCAN response to a field in our DFT code, 4 runs (101 to 104 atoms): 26 to 29 s each on one H100."]}